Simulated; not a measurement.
{"formula": "NaAgPuCl6", "space_group": "P-31c", "property": "magnetic ordering temperature, exchange couplings and magnons", "method": {"name": "r²SCAN+U (U = 1 eV on Pu) fit to collinear orders' energies, with a classical Monte Carlo", "program": "The DFT code and UppASD 6.0.2", "known_error": "Our tests had too few crystals with such spins to give its error."}, "notes": ["These values belong to the calculated collinear order, which may well not be the real one, and another order would have others.", "The couplings are from the energies of collinear orders, with the relaxed crystal held. 9 runs were made, in cells of up to 36 atoms. The k-meshes have 12 to 32 points. The order's distortion, which is averaged out of the structure, is left out of these runs too. It lowers the calculated order, so the model can understate that order's stability and its ordering temperature.", "The Curie–Weiss temperature is much rougher than an ordering temperature, and can have the wrong sign where couplings compete.", "With the same couplings, quantum spins S would have mean-field and Curie–Weiss temperatures (S + 1)/S times as large as these classical ones.", "With a U the couplings and magnons may still be too strong. Classical spins order too low, which can hide that in the temperature.", "The remaining notes are on the crystal's structure and ground state.", "r²SCAN+U can choose the wrong magnetic order, or give one to a crystal that really has none."], "caution": "Some of these results are doubtful; see the notes after them.", "structure": {"cell": {"a": 6.838, "c": 11.864}, "sites": [["Na", "2c", "1/3", "2/3", 0.25], ["Ag", "2b", 0, 0, 0], ["Pu", "2d", "2/3", "1/3", 0.25], ["Cl", "12i", 0.0186, 0.3476, 0.6263]], "relaxed_in": "r²SCAN+U (U = 1 eV on Pu)", "starting_structure": "a calculated one from the Alexandria database"}, "values": {"curie_temperature_K": null}, "ground_state": {"method": "r²SCAN+U", "program": "dft", "energy_above_hull_meV_per_atom": 7, "magnetic_order": "ferromagnetic", "kind_of_order_is_decided_in_this_method": false}, "notes_on_the_results": {"notes": ["Because of the f moments of Pu, none of the figures below is given as a value.", "They are fitted to E = −Σ J e·e over pairs of unit vectors, so a positive J favours parallel spins. There are 2 couplings, out to 7.1 Å, which take in those of longer bonds. The fit misses the energies by 0.02 meV per spin, where those energies span 0.56 meV per spin. So large a misfit could hide weak couplings that matter, so the results are rough. The spins are Pu 4.0 μB, by the orders' net moments. Spin–orbit coupling is left out, and the functional describes the f moments of Pu badly, so what follows may be far from the truth.", "The chief couplings in meV, each with the first atom's number of such neighbours: Pu–Pu +0.10 (6 at 6.84 Å), +0.03 (6 at 7.13 Å).", "All of one atom's couplings add up to: Pu +0.80 meV.", "In the model this order is stable against every small turn, so no spiral, canting or other order lies lower.", "In a classical Monte Carlo (UppASD) it orders at 2.3 K, against 3.1 K in mean field. The Curie–Weiss temperature is +3.1 K for these classical spins.", "Magnons, by UppASD's linear spin-wave theory without anisotropy: their band is 0.56 meV wide, and the stiffness D of ħω = Dq² is 2.9 meV Å², the geometric mean of three principal values that run from 1.5 to 4.0. That is an exchange stiffness A of 0.02 pJ/m.", "The remaining notes are on the crystal's structure and ground state.", "The ground state's moments on plutonium are the spins alone, without the orbital moments that spin–orbit coupling brings. The real moments on plutonium, and their order, may be quite different, or they may vanish.", "The magnetic order is undecided, since the lowest states are too close to rank with confidence.", "An order of the f orbitals strains the crystal by up to 0.7% and shifts atoms by up to 0.05 Å, which is averaged out in the structure that is given."]}, "run_times": {"this_property": ["r²SCAN+U single point, 2 runs (18 atoms, 32 k-points, spin-polarised): 4.6 to 6.5 min each on 4 vCPUs (Intel Xeon).", "r²SCAN+U single point, 7 runs (36 atoms, spin-polarised): from 98 s (12 k-points) to 3.1 min (16 k-points) on 16 vCPUs, summing to 14 min.", "UppASD, classical Heisenberg Monte Carlo temperature scan with the model's ground state and spin waves (2 spins and 12 couplings per cell, supercells of some thousands of spins): 16 s on 16 vCPUs (AMD EPYC).", "Together these used 4.7 vCPU-hours."]}}